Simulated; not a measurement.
{"formula": "LaRu4Sb12", "space_group": "Im-3", "property": "relaxed structure and ground state", "method": {"name": "PBE", "program": "dft", "in_general": "The crystal is relaxed with density functional theory in a plane-wave PAW code, using PBE, a GGA functional, with spin. DFT starts from a learned potential's guess (PET-MAD or PET-OMat) where that lies near the starting structure, and from the starting structure too where the guess goes far. A few collinear magnetic orders are tried wherever a moment survives, and the relaxation keeps the starting symmetry unless such an order lowers it. All this is at 0 K, for perfectly ordered crystals, without zero-point energy, spin–orbit coupling, a Hubbard U or long-range dispersion forces."}, "values": {"volume_Å3_per_atom": 24.37, "density_g_per_cm3": 8.03, "formation_energy_eV_per_atom": -0.34, "band_gap_eV": 0.0, "magnetic_order": "none"}, "structure": {"cell": {"a": 9.392}, "sites": [["La", "2a", 0, 0, 0], ["Ru", "8c", 0.25, 0.25, 0.25], ["Sb", "24g", 0, 0.1585, 0.3405]], "relaxed_in": "PBE", "starting_structure": "a calculated one from the Materials Project", "before_relaxation": {"space_group": "Im-3", "cell": {"a": 9.337}, "sites": [["La", "2a", 0, 0, 0], ["Ru", "8c", 0.25, 0.25, 0.25], ["Sb", "24g", 0, 0.1586, 0.3412]]}}, "notes_on_the_results": {"notes": ["Relaxed LaRu₄Sb₁₂: space group Im-3, 17 atoms in the primitive cell, 24.37 Å³ per atom, 8.03 g/cm³", "Neighbours: La has 12 Sb at 3.53 Å [distorted icosahedron]. Ru has 6 Sb at 2.64 Å [octahedron, angles 84 to 96°]. Sb has 2 Ru at 2.64 Å (126° apart), 2 Sb at 2.98 and 3.00 Å and 1 La at 3.53 Å.", "Formation energy: −0.340 eV per atom, from double hcp La (space group P6_3/mmc), hcp Ru (space group P6_3/mmc) and rhombohedral Sb (space group R-3m).", "Magnetism: no moments survive from a start with parallel spins.", "Band gap (PBE): none, so it is a metal. The density of states at the Fermi level, averaged over about 0.1 eV, is 0.53 per eV per atom."]}, "run_times": {"this_calculation": ["PBE single point, 4 runs (17 atoms): from 11 s (5×5×5 k-mesh, light settings) to 18 s (3×3×3 k-mesh, spin-polarised) on 4 vCPUs (Intel Xeon), summing to 63 s.", "PBE relaxation (17 atoms, 5×5×5 k-mesh, 5 steps): 12 s on 16 vCPUs (AMD EPYC).", "PBE single point with band energies (17 atoms, 5×5×5 k-mesh, bands at 35 k-points): 23 s on 4 vCPUs (Intel Xeon).", "Together these used 8.9 vCPU-minutes."]}}